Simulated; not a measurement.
{"formula": "Fe3IBr7", "space_group": "P1", "property": "orbital make-up of the electronic states", "method": {"name": "r²SCAN+U+rVV10 (U = 2.5 eV on Fe), with Löwdin's projections of the states", "program": "our DFT code", "known_error": "In our tests on eleven compounds of Cr to Ni, VASP's U, which acts on other orbitals than our DFT code's, gave the d states 1 to 9 points more of the valence edge, in one made the lowest empty state another band's, and moved the d states' centre up by up to 0.4 eV and the anion's p down by up to 0.6 in the five where those were compared, while another choice of orbitals often changes a share by 10 to 60% of itself."}, "notes": ["Our DFT code projects the states on free atoms' orbitals, made orthogonal by Löwdin's method, and our own script averages over energy, so counts and shares are approximate.", "A shell's centre is the mean energy of the middle 80% of its filled states, over all its element's atoms, and its marks are the means around their 10% and 90% points. Its count includes its share of the bonds, so a formally empty shell has one too.", "Energies are from the valence-band top, and states are counted down to −12 eV, or −17 for I 5p and Br 4p. A shell may have gaps between its marks, so its centre is a mean and needn't be a level. Weight in a distant band can pull a mark far out, and the centre too.", "The U lowers the filled states of the shell that it acts on and raises the empty ones, so these figures depend on its size.", "The shares of the highest filled and the lowest empty state are means over any states that are degenerate with them. Those within 0.3 eV can differ, since a flatter band nearby can outweigh that state.", "The rest of the states lies in shells that aren't named, such as most elements' outer s, or in no orbital, as between the atoms. Most metals' empty p shells aren't projected on, so their neighbours' counts and shares take in part of that weight.", "These states are calculated without spin–orbit coupling, which would split Br 4p and I 5p.", "The remaining notes are on the crystal's structure and ground state.", "In our tests on five chlorides and bromides, the gap in r²SCAN with a U was up to 1.5 eV too narrow.", "r²SCAN+U+rVV10 can choose the wrong magnetic order, or give one to a crystal that really has none.", "With a U, an order of the d orbitals can distort a crystal far more than it really does."], "caution": "The crystal's structure or ground state is in some doubt; see the notes after the results.", "structure": {"cell": {"a": 6.265, "b": 7.513, "c": 7.513, "alpha": 60.39, "beta": 89.85, "gamma": 89.36}, "sites": [["Fe", "1a", 0, 0, 0], ["Fe", "1a", 0.0012, 0.506, 0.4927], ["Fe", "1a", 0.0026, 0.5058, 0.9981], ["I", "1a", 0.2813, 0.3389, 0.8281], ["Br", "1a", 0.229, 0.8196, 0.3338], ["Br", "1a", 0.2298, 0.3462, 0.3232], ["Br", "1a", 0.2296, 0.822, 0.8468], ["Br", "1a", 0.7522, 0.6656, 0.1663], ["Br", "1a", 0.7764, 0.1859, 0.1505], ["Br", "1a", 0.7778, 0.188, 0.6585], ["Br", "1a", 0.7794, 0.6644, 0.6693]], "relaxed_in": "r²SCAN+U+rVV10 (U = 2.5 eV on Fe)", "starting_structure": "a calculated one from the Alexandria database"}, "values": {"filled_shells": {"Fe 3d": {"electrons_per_atom": 6.0, "centre_eV": -5.24, "lower_mark_eV": -6.8, "upper_mark_eV": -1.4}, "I 5p": {"electrons_per_atom": 5.2, "centre_eV": -2.13, "lower_mark_eV": -4.1, "upper_mark_eV": -0.5}, "Br 4p": {"electrons_per_atom": 5.5, "centre_eV": -2.04, "lower_mark_eV": -4.1, "upper_mark_eV": -0.4}}, "shares_within_0.3_eV_of_the_valence_band_top_percent": {"Br 4p": 66, "Fe 3d": 23, "I 5p": 11, "the rest": 1}, "shares_within_0.3_eV_of_the_conduction_band_bottom_percent": {"Fe 3d": 63, "Br 4p": 21, "I 5p": 13, "the rest": 2}, "shares_of_the_highest_filled_state_percent": {"Br 4p": 67, "I 5p": 22, "Fe 3d": 11, "the rest": 1}, "shares_of_the_lowest_empty_state_percent": {"Fe 3d": 60, "Br 4p": 22, "I 5p": 16, "the rest": 2}}, "ground_state": {"method": "r²SCAN+U+rVV10", "program": "our DFT code", "energy_above_hull_meV_per_atom": 80, "magnetic_order": "antiferromagnetic"}, "notes_on_the_results": {"notes": ["The remaining notes are on the crystal's structure and ground state.", "The crystal's structure is within 0.1 Å of space group Cm.", "The crystal's relaxation began in space group P3m1 with 11 atoms in the primitive cell, and didn't keep that symmetry.", "The electrons with a U may settle in several states, and this is the lowest that a search found in this cell."]}, "run_times": {"this_property": ["Our DFT code, r²SCAN+U+rVV10 single point with density of states (22 atoms, 36 k-points, 378-point k-mesh for the density of states, spin-polarised): 5.4 min on 16 vCPUs (Intel Xeon)."]}}